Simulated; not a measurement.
{"formula": "K2(OH)Cl", "space_group": "P2_1/m", "property": "refractive index and optical absorption", "method": {"name": "r²SCAN by independent particles, moved to HSE06's gap, without excitons, local fields, phonons or spin–orbit coupling", "program": "dft", "known_error": "In our tests on 54 crystals with direct gaps over 1.2 eV, it missed the refractive index measured below the gap by 3% on average, while Abbe numbers were about a quarter too high, and absorption near the edge was often only half the measured."}, "notes": ["The remaining notes are on the crystal's structure and ground state.", "The gap in r²SCAN is typically 20 to 30% too narrow, by our tests."], "structure": {"cell": {"a": 6.401, "b": 4.204, "c": 8.165, "beta": 107.49}, "sites": [["K", "2e", 0.2181, 0.25, 0.46], ["K", "2e", 0.2109, 0.25, 0.891], ["O", "2e", 0.8035, 0.25, 0.326], ["H", "2e", 0.6457, 0.25, 0.2843], ["Cl", "2e", 0.6847, 0.25, 0.8032]], "relaxed_in": "r²SCAN", "starting_structure": "a calculated one, made by putting other elements into a structure from the Materials Project or the Crystallography Open Database and relaxing it with the learned potential PET-OMat"}, "values": {"refractive_index_at_long_wavelengths": 1.52, "electronic_permittivity": 2.31, "refractive_index_at_589_nm": 1.53, "birefringence_at_long_wavelengths": 0.009, "birefringence_at_589_nm": 0.008, "abbe_number": 53, "onset_of_direct_absorption_at_1_per_μm_eV": 5.63, "onset_above_band_gap_eV": 0.14, "onset_of_direct_absorption_at_10_per_μm_eV": 7.3, "direct_absorption_at_589_nm_per_μm": 0, "efficiency_of_an_ideal_solar_cell_0.5_μm_thick_by_direct_absorption_percent": 0.0}, "ground_state": {"method": "r²SCAN", "program": "dft", "energy_above_hull_meV_per_atom": 8, "magnetic_order": "none"}, "notes_on_the_results": {"notes": ["Every transition is moved up by 0.99 eV, which makes the least direct gap 5.49 eV, as in HSE06. That is also its band gap.", "The transition across r²SCAN's least direct gap, at Γ, is weak: its Kane energy 2|p|²/m is 0.85 eV, as a mean over polarisations. The first transition at that point whose mean Kane energy is 1 eV or more lies 1.47 eV higher.", "Some polarisation reaches 1 per μm at 5.51 eV, and at 6.94 eV all of them do, a spread of 1.43 eV. The first polarisation lies along b and the last nearly perpendicular to the bc plane, 90° apart.", "Up to 12 eV, the mean ε₂, smoothed by 0.1 eV, has peaks of 2.8 at 9.4 eV and 2.2 at 11.6 eV.", "The onsets share the error of HSE06's gap. In our tests on crystals other than halides to which it gave 4 to 6 eV, HSE06 missed 14 measured band gaps by 0.4 eV on average, nearly always too narrow, and 28 edges of absorption by as much, either way."]}, "run_times": {"this_property": ["HSE06 single point with band energies (10 atoms, 45 k-points, bands at 7 k-points): 10 s on 16 vCPUs (Intel Xeon).", "r²SCAN single point with independent-particle optics (10 atoms, 80 k-points, 73 bands, k·p interpolation between the k-points): 39 s on 4 vCPUs (Intel Xeon).", "r²SCAN single point with independent-particle optics (10 atoms, 80 k-points, 1 k-point for the optics, 24 empty bands): 15 s on 4 vCPUs (Intel Xeon).", "Together these used 6.3 vCPU-minutes."]}}